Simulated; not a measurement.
{"title": "Selective deposition: a molecule's loss from a full layer of SiMe₃(NMe₂) [(dimethylamino)trimethylsilane] on bare W(110), by H₂ [hydrogen]", "notation": "A star marks what is bound to the surface. Where an atom or a bond is called the face's, it may be the layer's.", "scope": "Only a few sorts of loss were searched, and “the by-product” is whatever leaves the layer. The co-reactant has to react within the layer. Any that splits elsewhere on the metal and diffuses in is left out. No other isomer of what leaves was searched.", "series": [{"series": "Selective deposition: a molecule's loss from a layer of SiMe₃(NMe₂) [(dimethylamino)trimethylsilane] on each surface, by H₂ [hydrogen]", "what_changes": "the surface"}, {"series": "Selective deposition: a molecule's loss from a layer of each inhibitor on bare W(110), by H₂ [hydrogen]", "what_changes": "the inhibitor"}, {"series": "Selective deposition: a molecule's loss from a layer of SiMe₃(NMe₂) [(dimethylamino)trimethylsilane] on bare W(110), by each co-reactant", "what_changes": "the co-reactant"}], "method": {"slab": "The slab was cut from the bulk crystal, with 4 atomic layers. The lowest 2 are held at the bulk's places. Its pattern was then repeated in a wider cell. It carries a layer of SiC₅H₁₄N from SiMe₃(NMe₂), held by C–W and N–W bonds (SiMe₃(NMe₂) → SiC₅H₁₄N* + ½ H₂), with 3 in the cell, or 2.0 per nm². Learned potentials proposed that packing, and it's full by our own criterion. For each sort of loss up to three molecules were tried, from the half that the potential finds better held (or the nearest pairs, for a disulfide), and the easiest is given. A weaker one may go sooner, and the last ones later. For this record DFT relaxed all but the 42 held atoms of the slab's 147 (W₈₄Si₃C₁₅H₄₂N₃), in a periodic cell of 12.94 by 12.94 Å at 118° (1.48 nm²) that is 27.5 Å high.", "dft": "Plane-wave PAW DFT, with a cutoff of 510 eV (around which the plane waves fade out), a 2×2 mesh of k-points shifted from Γ by 0.5 and 0.5 of a step, Gaussian smearing of 0.2 eV and a dipole correction. Each gas is one molecule in a box, at the same cutoff. Structures were converged on r²SCAN+rVV10's own forces, to 0.03 eV/Å unless a doubt says otherwise, by our optimiser, in which a learned potential only chooses the next point. Each energy is then a single point with a search for lower electronic states, magnetic ones included. The values in optB88-vdW, rev-vdW-DF2 and RPBE are such single points on r²SCAN+rVV10's structures, and not those methods' own minima or saddles. RPBE has no dispersion term, so can put a state that dispersion binds, as it does a large adsorbed molecule, far too high.", "search_for_poses": "The bound state is the lowest unreacted one that the searches for reactions met, so only places near the reacting sites were tried.", "search_for_reactions": "The sorts of reaction were chosen by rule, from the molecule's groups and the face's sites. Each was searched with the potential PET-MAD (PET-MAD-S 1.6, learned from r²SCAN without spin), with D3(BJ) added, from many docked starts at a few sites of each kind, by climbing from half-made bonds and by driving them. DFT followed the likeliest paths of the likeliest sorts, going by their tops and by how firmly their products are held. A product is its own path's, and a lower one may lie at another site. A saddle has a negative curvature in DFT, and was followed down on both sides. No barrier was searched for between the gas, the bound state and a path's own start. A lower path, or another reaction altogether, may exist.", "warnings": "The optimiser's points go through the program's interface for dynamics, which can warn of a trajectory's energy whenever the search jumps to an unrelated structure. A real change of electronic state at a given structure shows against its single point, and is then listed as a doubt.", "states": "All of these are r²SCAN+rVV10's, unless a key names another method. An atom's number is its place in the cell, and a bonded neighbour is any atom within about 1.3 times the sum of the covalent radii, which at a saddle can be a mere contact. Energies count from the surface before the step, with any arriving gas far away. An imaginary wavenumber is from DFT's curvature along a direction that the optimiser's model gave, so its size is a lower limit. Where a molecule has no bound empty level, its LUMO is a state of its box. The dipole is the whole cell's, and is positive where its positive end is on top. Lists of vibrations hold the other atoms still, and so can give a smaller imaginary one. Positions are those of the molecule and the atoms that hold it, with the vacuum along +z."}, "known_errors": ["This method's transition states missed our check against measurements: r²SCAN+rVV10 put 18 of 19, mostly of small molecules on silicon and metals, lower against the gas than experiments do, and was off by 0.38 eV on average (76% of their mean size, or 3.7 decades in a rate at 250 °C), and rev-vdW-DF2 by 0.30 eV (59%). A second check judged r²SCAN+rVV10's mean errors by pass marks that we fixed beforehand. Its measurements are mostly of small molecules, and its desorptions mostly of weakly bound ones, near 200 K. The 55 free-energy barriers to desorption from metals were 22% off, mostly too high, which passes, but is no better than guessing one value for all (rev-vdW-DF2 was 30% off, mostly too low, and misses). Without Au and Ag r²SCAN+rVV10's error is 32%, which would miss. The 31 on bare oxides and graphite were 18% off, which passes (rev-vdW-DF2 was 29% off, and misses). The 20 prefactors of desorption were 1.5 decades off, mostly too high, which only just passes, but is no better than guessing one value for all. The 16 free-energy barriers to a first reaction on metals were 26% off, mostly too low, which misses (rev-vdW-DF2 was 26% off, mostly too low, and misses). The 14 free-energy barriers to a layer's decomposition on metals were 51% off, mostly too high, which misses, and is no better than guessing one value for all (rev-vdW-DF2 was 50% off, and misses). The worst was four times too high, in a perfect layer that left its fragments no free site, and 3 more layers gave no value. The 10 chances that a precursor reacts at a collision were 4.2 decades off, too high in 8, which misses, and is no better than guessing one value for all (rev-vdW-DF2 was 4.0 decades off, too high in 8, and misses). About half of those references are our estimates from the dose that saturates a face, whereas the calculation is for its best site. The 12 chances that H₂ or CH₄ reacts at a collision with a metal were 1.6 decades off, too high in 12, which passes (rev-vdW-DF2 was 1.0 decades off, too high in 10, and passes). The 43 full layers' densities were 27% off, which misses. On metals the outcome was right for 42 of 43 molecules that react on heating, and 18 of 27 that leave whole, which misses. Another 5 of its slowest cases hadn't ended. No rate was checked for a precursor of Mo, Ru or Hf, on a native oxide, or for any precursor on a layer.", "Outside the rates, energies are electronic ones, extrapolated to no smearing, with no zero-point, thermal or entropy terms and no spin–orbit coupling. They hold for this slab and coverage, and the slab's size wasn't varied for this case.", "The layer is one small, perfect patch, and its neighbours' rearranging adds noise to every energy. A molecule beside a gap, a step or an earlier loss may go much sooner. One that has made further bonds to the face or to its neighbours, which this layer leaves out, may go much later.", "These are calculated steps on ideal slabs, and no forecast of whether or where a film grows, even where the methods agree. A rule that we built on such steps called 22 of 50 published cases of selective deposition rightly (44%), where always saying “no selectivity” gets 25."], "doubts": ["Some of these results are doubtful; see the notes after them."], "binding": {"value": {"quantity": "adsorption energy, which is negative where it binds. With its sign turned it's the barrier to desorption, if none lies in the way of adsorption", "eV": {"r²SCAN+rVV10": -0.04, "optB88-vdW": -0.07, "rev-vdW-DF2": -0.05, "RPBE": 0.04}, "agreement": "The slab's 3 methods with dispersion agree on the sign, and span 0.03 eV, about a value near zero. RPBE, without dispersion, has the opposite sign to r²SCAN+rVV10."}, "held_by": "no bond or hydrogen bond, going by distances", "shortest_distances_Å": {"its H to the face's H": 2.53}, "states": {"the surface alone": {"bonded_neighbours_Å": {"H103": "C99 1.09", "H113": "C110 1.09"}, "bader_charges_e": {"H103": 0.02, "H113": 0.01}, "work_function_eV": 2.84, "dipole_e_Å": 1.8}, "the free molecule": {"bonded_neighbours_Å": {"H148": "H149 0.74"}, "bader_charges_e": {"H148": 0.0}, "homo_lumo_gap_eV": {"r²SCAN+rVV10": 10.91}}, "the bound molecule": {"bonded_neighbours_Å": {"H103": "C99 1.09", "H113": "C110 1.09", "H148": "H149 0.74"}, "bader_charges_e": {"H103": 0.02, "H113": 0.01, "H148": 0.0, "sum over the atoms from the gas": 0.0}, "work_function_eV": 2.85, "dipole_e_Å": 1.8}}, "vibrations": {"method": "r²SCAN+rVV10, harmonic, with imaginary wavenumbers written as negative", "moving_atoms": "H2", "zero_point_energy_less_the_reactants_eV": 0.03, "wavenumbers_per_cm": [4403, 188, 138, 105, 66, -36]}, "positions_Å": "C99 13.58 8.89 15.79; H103 13.39 7.85 15.51; C110 10.07 6.47 16.02; H113 11.01 5.91 16.09; H148 12.95 6.45 17.63; H149 13.36 6.08 18.13"}, "reactions": [{"sort": "the group's replacement by the co-reactant", "equation": "C₅H₁₄NSi* + H₂ → SiMe₃(NMe₂) + H*", "reacting_bonds": {"where_the_path's_search_began": "at a W atom bonded to one C and ten W, for the first molecule that was tried", "bonds_to_form": ["H149–C107"], "bonds_to_break": ["H148–H149"], "pairs_that_the_search_drew_together": ["H148–W77"], "bonds_free_to_break_or_stay": ["C107–W73", "C107–W77", "N119–W74"]}, "outcome": "Two saddles were found on the path.", "doubts": ["Some of these results are doubtful; see the notes after them."], "values": [{"quantity": "barrier, from the bound molecule to the highest saddle", "eV": {"r²SCAN+rVV10": 0.28, "optB88-vdW": 0.29, "rev-vdW-DF2": 0.3, "RPBE": 0.5}, "agreement": "The slab's 3 methods with dispersion span 0.02 eV, or 7% of r²SCAN+rVV10's value."}, {"quantity": "energy of the highest saddle, from the reactants apart", "eV": {"r²SCAN+rVV10": 0.24, "optB88-vdW": 0.22, "rev-vdW-DF2": 0.26, "RPBE": 0.54}, "agreement": "The slab's 3 methods with dispersion agree on the sign, and span 0.04 eV, or 17% of r²SCAN+rVV10's value. RPBE, without dispersion, has the same sign as r²SCAN+rVV10."}, {"quantity": "largest rise to a saddle on the path itself, between the two states that give it in r²SCAN+rVV10", "definition": "The energy of saddle 2 less that of intermediate 1. It's the path's largest rise from a minimum to a later saddle.", "eV": {"r²SCAN+rVV10": 1.5, "optB88-vdW": 1.42, "rev-vdW-DF2": 1.41, "RPBE": 1.26}, "agreement": "The slab's 3 methods with dispersion span 0.09 eV, or 6% of r²SCAN+rVV10's value."}, {"quantity": "reaction energy with all the products on the surface, from the reactants apart", "eV": {"r²SCAN+rVV10": -0.57, "optB88-vdW": -0.49, "rev-vdW-DF2": -0.44, "RPBE": -0.53}, "agreement": "The slab's 3 methods with dispersion agree on the sign, and span 0.13 eV, or 23% of r²SCAN+rVV10's value. RPBE, without dispersion, has the same sign as r²SCAN+rVV10."}, {"quantity": "reaction energy with the by-product in the gas, from the reactants apart", "eV": {"r²SCAN+rVV10": 0.5, "optB88-vdW": 0.57, "rev-vdW-DF2": 0.46, "RPBE": -1.45}, "agreement": "The slab's 3 methods with dispersion agree on the sign, and span 0.11 eV, or 22% of r²SCAN+rVV10's value. RPBE, without dispersion, has the opposite sign to r²SCAN+rVV10."}, {"quantity": "desorption energy of the by-product, which includes the surface's relaxation afterwards, with no barrier searched for", "eV": {"r²SCAN+rVV10": 1.07, "optB88-vdW": 1.07, "rev-vdW-DF2": 0.91, "RPBE": -0.92}, "agreement": "The slab's 3 methods with dispersion agree on the sign, and span 0.16 eV, or 15% of r²SCAN+rVV10's value. RPBE, without dispersion, has the opposite sign to r²SCAN+rVV10."}], "notes": ["Where two minima follow each other on the path, the saddle between them wasn't located. They can differ in conformation or in bonding."], "states": [{"state": "the path's start", "is": "a minimum", "energy_eV": -0.04, "lengths_Å": {"H149–C107": 6.09, "H148–H149": 0.74, "H148–W77": 6.09, "C107–W73": 2.47, "C107–W77": 2.27, "N119–W74": 2.41}, "bonded_neighbours_Å": {"W73": "H109 2.07, C107 2.47, 10 W at 2.67 to 3.22", "W74": "N119 2.41, 10 W at 2.72 to 3.19", "W77": "C107 2.27, 10 W at 2.68 to 3.22", "C107": "H108 1.10, H109 1.15, Si106 1.86, W77 2.27, W73 2.47", "N119": "C120 1.48, C118 1.48, Si106 1.82, W74 2.41", "H148": "H149 0.74", "H149": "H148 0.74"}, "bader_charges_e": {"W73": 0.13, "W74": 0.2, "W77": 0.25, "C107": -1.21, "N119": -1.45, "H148": 0.0, "H149": -0.01, "sum over the atoms from the gas": 0.0}, "work_function_eV": 2.85, "dipole_e_Å": 1.8}, {"state": "saddle 1", "is": "a saddle", "energy_eV": 0.24, "lengths_Å": {"H149–C107": 4.45, "H148–H149": 0.77, "H148–W77": 4.23, "C107–W73": 2.47, "C107–W77": 2.28, "N119–W74": 2.41}, "angles_deg": {"H148–H149–C107": 117, "W73–C107–H149": 137, "W77–C107–H149": 69}, "imaginary_wavenumber_per_cm": 318, "bonded_neighbours_Å": {"W73": "H109 2.07, C107 2.47, 10 W at 2.67 to 3.24", "W74": "N119 2.41, 10 W at 2.72 to 3.18", "W77": "C107 2.28, 10 W at 2.68 to 3.24", "C107": "H108 1.10, H109 1.15, Si106 1.86, W77 2.28, W73 2.47", "N119": "C120 1.48, C118 1.48, Si106 1.82, W74 2.41", "H148": "H149 0.77", "H149": "H148 0.77"}, "bader_charges_e": {"W73": 0.13, "W74": 0.2, "W77": 0.24, "C107": -1.21, "N119": -1.45, "H148": -0.02, "H149": -0.05}, "work_function_eV": 2.82, "dipole_e_Å": 1.82}, {"state": "intermediate 1", "is": "a minimum", "energy_eV": -1.58, "lengths_Å": {"H149–C107": 2.72, "H148–H149": 2.76, "H148–W77": 4.22, "C107–W73": 2.47, "C107–W77": 2.29, "N119–W74": 2.41}, "bonded_neighbours_Å": {"W73": "H109 2.07, C107 2.47, 10 W at 2.68 to 3.24", "W74": "N119 2.41, 10 W at 2.72 to 3.19", "W77": "H149 1.88, C107 2.29, 10 W at 2.68 to 3.25", "C107": "H108 1.10, H109 1.15, Si106 1.85, W77 2.29, W73 2.47", "N119": "C120 1.48, C118 1.48, Si106 1.81, W74 2.41", "H148": "W82 1.89, W65 2.03, W66 2.14", "H149": "W82 1.88, W77 1.88"}, "bader_charges_e": {"W73": 0.11, "W74": 0.2, "W77": 0.43, "C107": -1.19, "N119": -1.45, "H148": -0.5, "H149": -0.46}, "work_function_eV": 2.86, "dipole_e_Å": 1.79, "other_bonds_since_the_reactants": "W65–H148, W66–H148, W77–H149, W82–H148 and W82–H149 formed"}, {"state": "intermediate 2", "is": "a minimum", "energy_eV": -1.43, "lengths_Å": {"H149–C107": 2.65, "H148–H149": 2.77, "H148–W77": 1.9, "C107–W73": 2.45, "C107–W77": 2.3, "N119–W74": 2.43}, "other_bonds_since_the_reactants": "W76–H149, W77–H149, W78–H148, W81–H149 and W82–H148 formed"}, {"state": "saddle 2", "is": "a saddle", "energy_eV": -0.08, "lengths_Å": {"H149–C107": 1.39, "H148–H149": 2.68, "H148–W77": 1.9, "C107–W73": 3.47, "C107–W77": 2.48, "N119–W74": 2.4}, "angles_deg": {"H148–H149–C107": 74, "W73–C107–H149": 66, "W77–C107–H149": 47}, "imaginary_wavenumber_per_cm": 923, "bonded_neighbours_Å": {"W73": "10 W at 2.62 to 3.20", "W74": "N119 2.40, 10 W at 2.74 to 3.19", "W77": "H149 1.84, H148 1.90, C107 2.48, 10 W at 2.72 to 3.23", "C107": "H109 1.10, H108 1.10, H149 1.39, Si106 1.86, W77 2.48", "N119": "C118 1.48, C120 1.48, Si106 1.82, W74 2.40", "H148": "W77 1.90, W82 1.97, W78 2.05", "H149": "C107 1.39, W77 1.84"}, "bader_charges_e": {"W73": -0.04, "W74": 0.21, "W77": 0.37, "C107": -0.97, "N119": -1.45, "H148": -0.48, "H149": -0.1}, "work_function_eV": 2.82, "dipole_e_Å": 1.82, "other_bonds_since_the_reactants": "W78–H148 and W82–H148 formed, and W73–H109 parted"}, {"state": "the path's end", "is": "a minimum", "energy_eV": -0.57, "lengths_Å": {"H149–C107": 1.1, "H148–H149": 2.45, "H148–W77": 1.92, "C107–W73": 3.9, "C107–W77": 3.48, "N119–W74": 2.52}, "bonded_neighbours_Å": {"W73": "10 W at 2.65 to 3.19", "W74": "N119 2.52, 10 W at 2.73 to 3.20", "W77": "H148 1.92, 10 W at 2.67 to 3.18", "C107": "H109 1.09, H149 1.10, H108 1.10, Si106 1.86", "N119": "C120 1.48, C118 1.48, Si106 1.82, W74 2.52", "H148": "W77 1.92, W82 2.01, W78 2.05", "H149": "C107 1.10"}, "bader_charges_e": {"W73": -0.06, "W74": 0.17, "W77": 0.13, "C107": -0.78, "N119": -1.44, "H148": -0.5, "H149": 0.01}, "work_function_eV": 2.81, "dipole_e_Å": 1.83, "other_bonds_since_the_reactants": "W78–H148 and W82–H148 formed, and W73–H109 parted"}, {"state": "the surface after the step", "is": "a minimum", "lengths_Å": {"H148–W77": 1.92}, "bonded_neighbours_Å": {"W73": "10 W at 2.67 to 3.17", "W74": "10 W at 2.68 to 3.16", "W77": "H148 1.92, 10 W at 2.67 to 3.20", "H148": "W77 1.92, W78 2.04, W82 2.05"}, "bader_charges_e": {"W73": -0.07, "W74": -0.07, "W77": 0.12, "H148": -0.51}, "work_function_eV": 3.21, "dipole_e_Å": 1.5, "other_bonds_since_the_reactants": "W78–H148 and W82–H148 formed"}, {"state": "the leaving gas", "is": "a molecule of SiC₅H₁₅N", "lengths_Å": {"H149–C107": 1.09}, "bonded_neighbours_Å": {"C107": "H149 1.09, H109 1.09, H108 1.09, Si106 1.87", "N119": "C118 1.45, C120 1.45, Si106 1.73", "H149": "C107 1.09"}, "bader_charges_e": {"C107": -0.73, "N119": -1.51, "H149": -0.01}, "homo_lumo_gap_eV": {"r²SCAN+rVV10": 4.76}}], "vibrations_at_its_top": {"method": "r²SCAN+rVV10, harmonic, with imaginary wavenumbers written as negative", "moving_atoms": "C5H16NSi", "zero_point_energy_less_the_reactants_eV": 0.07, "wavenumbers_per_cm": [3922, 3097, 3082, 3079, 3075, 3060, 3041, 3007, 3003, 2986, 2973, 2947, 2934, 2884, 2453, 1495, 1478, 1464, 1458, 1452, 1441, 1429, 1425, 1408, 1401, 1345, 1274, 1260, 1237, 1159, 1120, 1091, 1059, 1025, 940, 913, 840, 804, 769, 727, 725, 675, 658, 650, 596, 496, 474, 458, 436, 363, 350, 334, 328, 297, 295, 279, 261, 246, 229, 219, 207, 173, 153, 143, 131, 80, 66, 49, -327]}, "positions_Å": {"saddle 1": "W73 7.56 3.26 12.67; W74 7.30 6.05 12.74; W77 9.99 4.38 12.73; Si106 8.62 5.25 15.77; C107 8.92 3.79 14.66; H108 9.53 3.05 15.19; H109 7.90 3.28 14.71; C110 9.96 6.50 16.09; H111 9.67 7.15 16.92; H112 10.26 7.13 15.24; H113 10.86 5.95 16.40; C114 8.22 4.60 17.50; H115 7.46 3.82 17.51; H116 7.89 5.39 18.18; H117 9.13 4.17 17.92; C118 5.92 5.37 15.60; N119 7.13 6.08 15.14; C120 7.04 7.46 15.66; H121 5.97 4.31 15.36; H122 5.04 5.79 15.09; H123 5.78 5.50 16.68; H124 7.02 7.47 16.76; H125 6.12 7.93 15.29; H126 7.89 8.06 15.31; H148 13.15 6.14 14.92; H149 12.79 5.82 15.51", "the surface after the step": "W73 7.53 3.30 12.63; W74 7.33 6.00 12.64; W77 10.01 4.36 12.65; W78 9.84 7.11 12.66; W82 12.56 5.49 12.67; H148 10.83 5.69 13.75"}, "notes_on_the_results": {"doubts": ["At saddle 1 none of the step's own bonds is clearly forming or breaking: each is either well beyond a bond's length or little changed by the unstable mode, in which H149 moves most. So it's either a very loose saddle or that of another motion on the way, such as a group's turning. Values that rest on it are this path's, and a better path may lie lower."]}}], "rates": {"about": "Rates are by transition-state theory, from each named method's energies on r²SCAN+rVV10's structures, with a value for each temperature. The spread is the range of the methods' logarithms. rev-vdW-DF2 and optB88-vdW are close kin, so their agreement shows little. Gases are ideal, with their translation, rigid rotation, symmetry number and spin. Calculated vibrations are r²SCAN+rVV10's harmonic ones, of the whole molecule and of the surface's light atoms that it engages. A small imaginary one counts as real, and any under 50 cm⁻¹ is raised to that. Every site is taken to cover 0.2 nm², to match the calculated one, to ignore its neighbours and to trap each molecule that strikes it while it's empty. Desorption follows from that by detailed balance. “At once” marks a constant over kT/h, about 10¹³ s⁻¹, where this theory fails and no spread is given. A reaction's rate is how fast an unreacted site is converted for good, if that were its only reaction. A layer's group that leaves as a molecule counts as lost only once it's in the gas. The rate includes the wait for a molecule, so it can't exceed the collisions, and methods that all reach that limit may still differ on the barrier. Tunnelling, other conformers and a weakly bound molecule's free gliding are left out, so the spread isn't the whole error. These are single steps on an ideal face, and not rates of growth.", "celsius": [150, 250, 350, 450], "gas_pressure_Pa": 10, "log10_collisions_with_a_site_per_second": [5.3, 5.2, 5.2, 5.1], "the_whole_molecule": {"vibrations": "calculated", "entropy_of_adsorption_J_per_mol_K_at_250_C_and_1_bar": -50, "desorption": {"log10_prefactor_per_second_at_250_C": 11.6, "log10_rate_constant_per_second": {"r²SCAN+rVV10": [12.2, 12.1, 12.0, 12.0], "rev-vdW-DF2": [12.1, 12.0, 12.0, 11.9], "optB88-vdW": [11.9, 11.8, 11.8, 11.7], "spread": [0.3, 0.3, 0.2, 0.3]}}, "log10_share_of_sites_taken_if_it_did_not_react": {"r²SCAN+rVV10": [-7.0, -6.9, -6.9, -6.8], "rev-vdW-DF2": [-6.9, -6.8, -6.8, -6.7], "optB88-vdW": [-6.6, -6.6, -6.6, -6.6], "spread": [0.4, 0.3, 0.3, 0.2]}}, "reactions": [{"equation": "C₅H₁₄NSi* + H₂ → SiMe₃(NMe₂) + H*", "note": "Its path passes through a minimum at -1.58 eV in r²SCAN+rVV10, and its rate includes the wait there, with another state's vibrations standing in for that minimum's.", "vibrations": "calculated", "over_its_transition_state_from_the_bound_molecule": {"log10_prefactor_per_second_at_250_C": 10.1, "arrhenius_activation_energy_eV_at_250_C": {"r²SCAN+rVV10": 0.27, "rev-vdW-DF2": 0.29, "optB88-vdW": 0.27}, "log10_rate_constant_per_second": {"r²SCAN+rVV10": [6.9, 7.5, 7.9, 8.2], "rev-vdW-DF2": [6.6, 7.3, 7.8, 8.1], "optB88-vdW": [6.9, 7.5, 7.9, 8.2], "spread": [0.3, 0.2, 0.1, 0.1]}}, "log10_reverse_rate_constant_per_second": {"r²SCAN+rVV10": [4.0, 5.7, 6.8, 7.6], "rev-vdW-DF2": [5.4, 6.8, 7.8, 8.5], "optB88-vdW": [5.3, 6.7, 7.7, 8.4], "spread": [1.4, 1.1, 1.0, 0.9]}, "desorption_of_its_by_product": {"log10_prefactor_per_second_at_250_C": 18.9, "arrhenius_activation_energy_eV_at_250_C": {"r²SCAN+rVV10": 1.01, "rev-vdW-DF2": 0.84, "optB88-vdW": 1.0}, "log10_rate_constant_per_second": {"r²SCAN+rVV10": [6.8, 9.1, 10.7, 11.8], "rev-vdW-DF2": [8.8, 10.8, 12.1, 13.0], "optB88-vdW": [6.9, 9.2, 10.8, 11.8], "spread": [2.0, 1.7, 1.4, 1.2]}}, "log10_chance_that_a_colliding_molecule_reacts_before_it_leaves": {"r²SCAN+rVV10": [-5.3, -4.6, -4.1, -3.7], "rev-vdW-DF2": [-5.5, -4.7, -4.2, -3.8], "optB88-vdW": [-5.0, -4.3, -3.9, -3.5], "spread": [0.5, 0.4, 0.3, 0.3]}, "log10_rate_per_site_per_second": {"r²SCAN+rVV10": [-5.7, -1.5, 0.7, 1.4], "rev-vdW-DF2": [-3.8, -0.6, 0.9, 1.3], "optB88-vdW": [-4.0, -0.6, 1.1, 1.6], "spread": [1.9, 0.9, 0.4, 0.3]}}]}, "notes_on_the_results": {"doubts": ["The layer is crowded, in that its weakest molecule gains 0.3 eV less than a lone one in r²SCAN+rVV10. Any one molecule's loss can relieve that, so a fast loss may only thin the layer."]}, "run_times": ["r²SCAN+rVV10 relaxation, with the learned potential PET-MAD choosing the steps, 10 runs (127 to 149 atoms): 143 to 898 s each on 16 vCPUs (AMD EPYC, Intel Xeon).", "r²SCAN+rVV10 single point, with a search for lower electronic states, 19 runs (127 to 149 atoms): 726 to 3,763 s each on 16 vCPUs (AMD EPYC, Intel Xeon).", "r²SCAN+rVV10 relaxation of a molecule in the DFT code, with the learned potential PET-MAD choosing the steps, 3 runs (2 to 22 atoms): 15 to 183 s each on 8 vCPUs (AMD EPYC, Intel Xeon).", "r²SCAN+rVV10 single point of a molecule in the DFT code, with a search for lower electronic states, 3 runs (2 to 22 atoms): 15 to 92 s each on 8 vCPUs (AMD EPYC, Intel Xeon).", "search for the step's paths with the learned potential PET-MAD and D3(BJ) (149 atoms): 3,809 s on 32 vCPUs (Intel Xeon).", "r²SCAN+rVV10 search for saddles and their ends in the DFT code, with the learned potential PET-MAD choosing the steps, 4 runs (149 atoms): 2,672 to 24,057 s each on 16 vCPUs (AMD EPYC, Intel Xeon).", "anneals by molecular dynamics, and relaxations with a learned potential, and not DFT, 2 runs (127 atoms): 61 to 67 s each on one shared H100.", "rev-vdW-DF2 single point of a molecule in the DFT code, with a search for lower electronic states, 3 runs (2 to 22 atoms): 9 to 33 s each on 8 vCPUs (AMD EPYC).", "optB88-vdW single point of a molecule in the DFT code, with a search for lower electronic states, 3 runs (2 to 22 atoms): 10 to 34 s each on 8 vCPUs (AMD EPYC).", "RPBE single point of a molecule in the DFT code, with a search for lower electronic states, 3 runs (2 to 22 atoms): 5 to 22 s each on 8 vCPUs (AMD EPYC).", "rev-vdW-DF2 single point, with a search for lower electronic states (147 atoms): 439 s on 16 vCPUs (AMD EPYC).", "optB88-vdW single point, with a search for lower electronic states (147 atoms): 1,711 s on 16 vCPUs (Intel Xeon).", "RPBE single point, with a search for lower electronic states (147 atoms): 1,494 s on 16 vCPUs (Intel Xeon).", "rev-vdW-DF2 single points on 4 structures in the DFT code, with a search for lower electronic states (149 atoms): 4,383 s on 16 vCPUs (Intel Xeon).", "optB88-vdW single points on 4 structures in the DFT code, with a search for lower electronic states (149 atoms): 2,019 s on 16 vCPUs (AMD EPYC).", "RPBE single points on 4 structures in the DFT code, with a search for lower electronic states (149 atoms): 6,705 s on 16 vCPUs (Intel Xeon).", "rev-vdW-DF2 single points on 6 structures in the DFT code, with a search for lower electronic states (149 atoms): 7,951 s on 16 vCPUs (Intel Xeon).", "optB88-vdW single points on 6 structures in the DFT code, with a search for lower electronic states (149 atoms): 3,360 s on 16 vCPUs (AMD EPYC).", "RPBE single points on 6 structures in the DFT code, with a search for lower electronic states (149 atoms): 2,820 s on 16 vCPUs (AMD EPYC).", "r²SCAN+rVV10 force constants by finite differences in the DFT code, 8 runs (127 to 149 atoms): 236 to 9,360 s each on 16 vCPUs (AMD EPYC, Intel Xeon).", "r²SCAN+rVV10 force constants by finite differences in the DFT code, 2 runs (2 to 22 atoms): 29 to 2,871 s each on 8 vCPUs (AMD EPYC, Intel Xeon)."]}